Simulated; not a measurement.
{"material": "Be on AlAs(001)", "family": "semiconductors under one contact", "design": {"semiconductor": "AlAs", "face": "(001)", "contact": "Be"}, "name": "Be on AlAs(001)", "semiconductor": "AlAs", "semiconductor_face": "(001)", "contact": "Be", "contact_structure": "hcp", "contact_space_group": "P6_3/mmc", "spin": "none, so any magnetic order is left out", "terminating_element": null, "segregated_element": null, "method": "Periodic cells of alternating semiconductor and contact, each with two interfaces and its own orientation of the contact, which takes the strain. The learned potential PET-MAD chose each cell's endings and arrangement. Our DFT code then relaxed all but the semiconductor's middle in r²SCAN (PAW, 480 eV). A barrier joins r²SCAN's Fermi level to the bulk's HSE06 band edges through the electrostatic potential in that middle, with spin–orbit coupling in the valence edge. It and the interface energy are means of the cell's two interfaces. The interface energy is against the bulk semiconductor and the strained contact, whose strain energy is the learned potential's, at the chemical potentials given, which are in the middle of any range that is left free, and against the pure element for any added atoms. That with no reservoir has each cell at the potentials that favour it least, of those that the two crystals allow. A relaxation has settled once its forces are under 0.12 eV/Å and the next step promises under 0.03 eV, or once they are under 0.35 eV/Å and two steps have gained under 0.03 eV.", "check_against_measurements": {"summary": "The calculated electron barriers were compared with 84 published values, for cleanly laid metals and a few silicides on 16 semiconductors, and their difference between two semiconductors under one contact was 0.42 eV off (root mean square), or 0.38 eV without two partly finished cases. Diamond, SiC, GaN and ZnO were then set aside, as their barriers had been 0.6 to 1.2 eV off in separate checks of changing the contact, and on the other eleven it was 0.30 eV off, against 0.58 eV for predicting none, with barriers that were 0.16 eV too low on average, and nearly 0.4 eV on ZnS, ZnTe and CdTe. The difference between two contacts on one III–V crystal was worse than predicting none, and so was that between two nitrides or other such compounds on Si or Ge. On Ge, counting a later comparison, six of the seven contacts that were calculated under 0.35 eV measure 0.49 to 0.60. The ordered alloys, InAs, GaSb, AlSb, AlP, BP, BAs, BeTe, CdSe, the polar faces of CdS, compound contacts on any of these but Si and Ge, hole barriers, interface energies and the effect of changing the face are unchecked.", "properties": {"electron barrier": {"bar": "missed, with an error in a change of 0.42 eV, against a bar of 0.40 and 1.50 for predicting no change, once two partly finished cases are counted", "least_change_taken_as_resolved": "0.45 eV"}}, "failed": {"a barrier's change between two contacts on one III–V crystal": "an error in a change of 0.22 eV, against a bar of 0.40 and 0.17 for predicting no change", "a barrier's change between two nitrides or other such compounds on Si or Ge": "an error in a change of 0.36 eV, against a bar of 0.40 and 0.26 for predicting no change"}}, "notes": ["arsenic's chemical potential is against its layers as r²SCAN relaxed them, which lie much further apart than in grey arsenic", "every interface is clean and at 0 K; the search lets the outer 3 to 4 Å of each crystal mix, which for a reactive metal can take up most or all of the contact, as that may be only 11 Å thick", "the search is short and can miss the lowest arrangement, and the barriers have no image lowering or band bending", "the k-mesh is shifted to leave out the zone's centre, so states at a band's very edge aren't sampled; a negative barrier means that the Fermi level lies in the band, and its size is rough", "VASP supplied the band edges' small steps from the k-mesh to the true extrema, and the spin–orbit shift"], "caution": "Some of these results are doubtful; see the notes after them.", "electron_barrier_eV": 0.7, "hole_barrier_eV": 1.29, "hse06_band_gap_eV": 1.99, "interface_energy_J_per_m2": 1.67, "interface_energy_with_no_reservoir_J_per_m2": 1.98, "values_are": "means over the cells", "cells_without_a_result": 0, "barrier_standard_error_eV": 0.08, "barrier_standard_error_is": "from the 0.14 eV by which such a contact's cells usually scatter", "chemical_potentials_against_the_elements_eV": {"Al": -0.63, "As": -0.63, "Be": 0.0}, "cells": [{"contact_face": "(10-11)", "contact_strains_percent": [1.3, -1.3], "area_angstrom2": 64.4, "formula": "Al32As36Be109", "electron_barrier_eV": 0.59, "hole_barrier_eV": 1.4, "interface_energy_J_per_m2": 1.79, "k_mesh": [4, 4, 1], "largest_force_eV_per_angstrom": 0.063, "relaxation_settled": true, "thickest_mixed_layer_angstrom": 0.0, "contact_atoms": 109, "contact_atoms_over_3.6_angstrom_from_the_semiconductors": 72, "structure_from_the_learned_potential": {"lattice_angstrom": [[-8.028, 0.0, 0.0], [-4.014, -8.028, 0.0], [0.176, -1.376, 38.086]], "species": ["Be", "Be", "Be", "Be", "Be", "Be", "Be", "Be", "Be", "Be", "Be", "Be", "Be", "Be", "Be", "Be", "Be", "Be", "Be", "Be", "Be", "Be", "Be", "Be", "Be", "As", "As", "As", "As", "Al", "Al", "Al", "Al", "As", "As", "As", "As", "Al", "Al", "Al", "Al", "As", "As", "As", "As", "Al", "Al", "Al", "Al", "As", "As", "As", "As", "Al", "Al", "Al", "Al", "As", "As", "As", "As", "Al", "Al", "Al", "Al", "As", "As", "As", "As", "Al", "Al", "Al", "Al", "As", "As", "As", "As", "Al", "Al", "Al", "Al", "As", "As", "As", "As", "Al", "Al", "Al", "Al", "As", "As", "As", "As", "Be", "Be", "Be", "Be", "Be", "Be", "Be", "Be", "Be", "Be", "Be", "Be", "Be", "Be", "Be", "Be", "Be", "Be", "Be", "Be", "Be", "Be", "Be", "Be", "Be", "Be", "Be", "Be", "Be", "Be", "Be", "Be", "Be", "Be", "Be", "Be", "Be", "Be", "Be", "Be", "Be", "Be", "Be", "Be", "Be", "Be", "Be", "Be", "Be", "Be", "Be", "Be", "Be", "Be", "Be", "Be", "Be", "Be", "Be", "Be", "Be", "Be", "Be", "Be", "Be", "Be", "Be", "Be", "Be", "Be", "Be", "Be", "Be", "Be", "Be", "Be", "Be", "Be", "Be", "Be", "Be", "Be", "Be", "Be"], "cartesian_positions_angstrom": [[-3.808, -6.022, -14.813], [-3.817, -1.456, -14.788], [-7.831, -2.559, -14.786], [-3.845, -3.742, -14.767], [-7.86, -0.275, -14.766], [-7.836, -4.797, -14.714], [-7.836, -7.247, -14.714], [-5.668, -0.275, -14.51], [-9.681, -3.742, -14.51], [-1.67, -1.44, -14.473], [-5.682, -2.578, -14.47], [-9.652, -6.023, -14.414], [-5.666, -4.873, -14.383], [-5.666, -7.171, -14.381], [-2.928, -4.893, -13.121], [-10.962, -7.153, -13.117], [-2.815, -2.7, -13.107], [-6.828, -1.316, -13.105], [-6.868, -3.601, -13.079], [-2.854, -0.42, -13.08], [-7.112, -6.021, -13.074], [-0.677, -0.31, -12.681], [-4.687, -3.721, -12.675], [-8.801, -4.344, -12.615], [-8.804, -7.714, -12.612], [-8.0, -2.268, -11.449], [-3.987, -1.755, -11.448], [-4.021, -6.016, -11.432], [-8.263, -6.028, -11.192], [-6.078, -6.025, -10.003], [-2.019, -2.005, -9.963], [-6.034, -2.015, -9.963], [-10.23, -6.02, -9.795], [-5.98, -4.028, -8.565], [-5.979, -8.02, -8.566], [-6.045, -0.044, -8.495], [-2.031, -3.973, -8.492], [-3.995, -0.003, -7.121], [-8.008, -4.01, -7.12], [-0.008, -0.018, -7.069], [-4.023, -3.996, -7.069], [-4.013, -6.022, -5.686], [-8.022, -6.021, -5.709], [-8.03, -2.024, -5.68], [-4.016, -1.99, -5.681], [-6.021, -2.007, -4.257], [-2.007, -2.007, -4.257], [-6.021, -6.021, -4.257], [-10.034, -6.021, -4.257], [-10.034, -8.028, -2.838], [-6.021, -8.028, -2.838], [-6.021, -4.014, -2.838], [-2.007, -4.014, -2.838], [-4.014, -4.014, -1.419], [-8.028, -4.014, -1.419], [-4.014, -8.028, -1.419], [-4.014, 0.0, -1.419], [-4.014, -2.007, 0.0], [-8.028, -2.007, 0.0], [-4.014, -6.021, 0.0], [-8.028, -6.021, 0.0], [-10.034, -6.021, 1.419], [-6.021, -6.021, 1.419], [-6.021, -2.007, 1.419], [-2.007, -2.007, 1.419], [-2.007, -4.014, 2.838], [-6.021, -4.014, 2.838], [-6.021, 0.0, 2.838], [-2.007, 0.0, 2.838], [-8.028, -8.028, 4.257], [-4.014, -8.028, 4.257], [-4.014, -4.014, 4.257], [-8.028, -4.014, 4.257], [-8.02, -6.019, 5.679], [-4.02, -6.012, 5.699], [-4.017, -2.017, 5.692], [-8.022, -2.007, 5.679], [-10.02, -6.016, 7.087], [-1.996, -2.006, 7.085], [-6.028, -2.029, 7.103], [-6.034, -5.998, 7.114], [-6.016, -0.005, 8.497], [-6.03, -8.028, 8.509], [-10.011, -4.009, 8.529], [-6.06, -4.008, 8.592], [-4.01, -7.963, 9.886], [-4.022, -0.066, 9.912], [-3.99, -4.021, 9.928], [-8.074, -3.993, 10.046], [-3.922, -6.0, 11.287], [-3.933, -2.052, 11.328], [-7.974, -1.858, 11.483], [-7.977, -6.127, 11.488], [-5.193, -6.274, 13.02], [-5.195, -1.613, 13.037], [-1.17, -0.567, 13.034], [-9.217, -5.07, 13.046], [-9.205, -7.354, 13.045], [-9.213, -2.858, 13.055], [-5.162, -3.934, 13.062], [-11.058, -6.228, 13.305], [-7.005, -7.376, 13.305], [-3.025, -1.685, 13.319], [-7.007, -5.092, 13.318], [-7.003, -0.532, 13.312], [-7.012, -2.809, 13.33], [-2.956, -3.95, 13.42], [-4.239, -7.417, 14.714], [-4.239, -0.491, 14.722], [-8.257, -3.959, 14.739], [-4.242, -5.094, 14.74], [-4.24, -2.81, 14.76], [-8.251, -1.666, 14.785], [-8.251, -6.246, 14.786], [-6.095, -6.233, 15.016], [-6.095, -1.676, 15.023], [-2.074, -2.772, 15.058], [-2.07, -0.525, 15.052], [-10.099, -7.379, 15.054], [-10.099, -5.138, 15.064], [-6.084, -3.952, 15.084], [-7.336, -2.806, 16.47], [-3.32, -1.652, 16.468], [-7.337, -0.518, 16.459], [-7.336, -5.106, 16.47], [-3.323, -3.956, 16.45], [-7.334, -7.392, 16.466], [-3.32, -6.256, 16.464], [-5.163, -2.799, 16.771], [-1.155, -1.662, 16.772], [-5.162, -0.518, 16.761], [-5.164, -5.112, 16.765], [-9.17, -3.953, 16.782], [-5.163, -7.39, 16.759], [-9.183, -6.245, 16.772], [-6.404, -3.958, 18.164], [-2.394, -2.806, 18.175], [-6.405, -1.658, 18.18], [-6.404, -6.251, 18.191], [-10.421, -5.104, 18.172], [-2.391, -0.511, 18.179], [-10.419, -7.399, 18.17], [-4.237, -3.959, 18.483], [-8.251, -2.806, 18.482], [-4.238, -1.659, 18.478], [-4.24, -6.251, 18.475], [-8.25, -5.104, 18.487], [-8.252, -0.514, 18.484], [-8.251, -7.396, 18.486], [-5.48, -5.105, 19.896], [-9.496, -3.958, 19.88], [-5.481, -2.808, 19.881], [-5.477, -7.396, 19.907], [-9.49, -6.251, 19.895], [-1.467, -1.661, 19.898], [-5.476, -0.517, 19.892], [-3.312, -5.107, 20.182], [-7.321, -3.956, 20.2], [-3.308, -2.81, 20.198], [-11.333, -7.397, 20.199], [-7.321, -6.257, 20.21], [-7.326, -1.661, 20.184], [-3.307, -0.51, 20.208], [-4.558, -6.25, 21.611], [-8.566, -5.112, 21.599], [-4.563, -3.962, 21.604], [-0.545, -0.518, 21.61], [-8.569, -7.398, 21.627], [-8.576, -2.807, 21.605], [-4.551, -1.657, 21.599], [-10.407, -6.248, 21.902], [-6.396, -5.11, 21.933], [-2.384, -3.973, 21.889], [-6.393, -0.522, 21.903], [-6.399, -7.398, 21.967], [-6.397, -2.795, 21.89], [-2.382, -1.659, 21.932]]}, "structure_relaxed_in_r2scan": {"lattice_angstrom": [[-8.028, 0.0, 0.0], [-4.014, -8.028, 0.0], [0.169, -1.384, 38.039]], "species": ["Be", "Be", "Be", "Be", "Be", "Be", "Be", "Be", "Be", "Be", "Be", "Be", "Be", "Be", "Be", "Be", "Be", "Be", "Be", "Be", "Be", "Be", "Be", "Be", "Be", "As", "As", "As", "As", "Al", "Al", "Al", "Al", "As", "As", "As", "As", "Al", "Al", "Al", "Al", "As", "As", "As", "As", "Al", "Al", "Al", "Al", "As", "As", "As", "As", "Al", "Al", "Al", "Al", "As", "As", "As", "As", "Al", "Al", "Al", "Al", "As", "As", "As", "As", "Al", "Al", "Al", "Al", "As", "As", "As", "As", "Al", "Al", "Al", "Al", "As", "As", "As", "As", "Al", "Al", "Al", "Al", "As", "As", "As", "As", "Be", "Be", "Be", "Be", "Be", "Be", "Be", "Be", "Be", "Be", "Be", "Be", "Be", "Be", "Be", "Be", "Be", "Be", "Be", "Be", "Be", "Be", "Be", "Be", "Be", "Be", "Be", "Be", "Be", "Be", "Be", "Be", "Be", "Be", "Be", "Be", "Be", "Be", "Be", "Be", "Be", "Be", "Be", "Be", "Be", "Be", "Be", "Be", "Be", "Be", "Be", "Be", "Be", "Be", "Be", "Be", "Be", "Be", "Be", "Be", "Be", "Be", "Be", "Be", "Be", "Be", "Be", "Be", "Be", "Be", "Be", "Be", "Be", "Be", "Be", "Be", "Be", "Be", "Be", "Be", "Be", "Be", "Be", "Be"], "cartesian_positions_angstrom": [[-3.842, -6.016, -14.808], [-3.838, -1.441, -14.778], [-7.849, -2.558, -14.779], [-3.849, -3.74, -14.762], [-7.867, -0.263, -14.761], [-7.847, -4.762, -14.708], [-7.844, -7.272, -14.708], [-5.664, -0.266, -14.497], [-9.674, -3.737, -14.497], [-1.674, -1.445, -14.46], [-5.683, -2.565, -14.461], [-9.65, -6.02, -14.393], [-5.659, -4.865, -14.379], [-5.658, -7.17, -14.366], [-2.931, -4.881, -13.13], [-10.968, -7.155, -13.13], [-2.85, -2.685, -13.142], [-6.86, -1.324, -13.142], [-6.869, -3.59, -13.09], [-2.851, -0.422, -13.079], [-7.097, -6.018, -13.117], [-0.696, -0.315, -12.71], [-4.706, -3.722, -12.706], [-8.807, -4.369, -12.646], [-8.813, -7.692, -12.648], [-8.005, -2.264, -11.434], [-3.992, -1.761, -11.431], [-4.002, -6.016, -11.421], [-8.226, -6.03, -11.197], [-6.057, -6.025, -10.013], [-2.017, -2.009, -9.971], [-6.031, -2.011, -9.969], [-10.198, -6.018, -9.81], [-5.985, -4.026, -8.558], [-5.984, -8.021, -8.557], [-6.04, -0.04, -8.49], [-2.023, -3.974, -8.485], [-3.994, -0.004, -7.126], [-8.006, -4.012, -7.123], [-0.006, -0.014, -7.078], [-4.021, -4.002, -7.078], [-4.014, -6.021, -5.673], [-8.022, -6.022, -5.696], [-8.028, -2.022, -5.672], [-4.015, -1.993, -5.673], [-6.021, -2.007, -4.257], [-2.007, -2.007, -4.257], [-6.021, -6.021, -4.257], [-10.034, -6.021, -4.257], [-10.034, -8.028, -2.838], [-6.021, -8.028, -2.838], [-6.021, -4.014, -2.838], [-2.007, -4.014, -2.838], [-4.014, -4.014, -1.419], [-8.028, -4.014, -1.419], [-4.014, -8.028, -1.419], [-4.014, 0.0, -1.419], [-4.014, -2.007, 0.0], [-8.028, -2.007, 0.0], [-4.014, -6.021, 0.0], [-8.028, -6.021, 0.0], [-10.034, -6.021, 1.419], [-6.021, -6.021, 1.419], [-6.021, -2.007, 1.419], [-2.007, -2.007, 1.419], [-2.007, -4.014, 2.838], [-6.021, -4.014, 2.838], [-6.021, 0.0, 2.838], [-2.007, 0.0, 2.838], [-8.028, -8.028, 4.257], [-4.014, -8.028, 4.257], [-4.014, -4.014, 4.257], [-8.028, -4.014, 4.257], [-8.023, -6.02, 5.677], [-4.022, -6.012, 5.691], [-4.018, -2.016, 5.686], [-8.024, -2.006, 5.676], [-10.026, -6.014, 7.102], [-2.001, -2.008, 7.102], [-6.028, -2.027, 7.119], [-6.033, -6.002, 7.129], [-6.027, -0.002, 8.508], [-6.041, -8.03, 8.523], [-10.015, -4.01, 8.536], [-6.066, -4.009, 8.594], [-4.025, -7.978, 9.926], [-4.042, -0.052, 9.952], [-3.998, -4.021, 9.947], [-8.082, -3.995, 10.072], [-3.926, -6.0, 11.293], [-3.941, -2.051, 11.329], [-7.981, -1.879, 11.498], [-7.987, -6.106, 11.501], [-5.183, -6.27, 13.054], [-5.186, -1.608, 13.069], [-1.154, -0.566, 13.065], [-9.208, -5.068, 13.084], [-9.19, -7.354, 13.075], [-9.212, -2.856, 13.085], [-5.142, -3.926, 13.07], [-11.049, -6.23, 13.324], [-6.974, -7.376, 13.351], [-3.017, -1.682, 13.331], [-6.98, -5.105, 13.354], [-6.978, -0.539, 13.351], [-6.99, -2.804, 13.373], [-2.932, -3.956, 13.471], [-4.23, -7.414, 14.696], [-4.227, -0.492, 14.703], [-8.252, -3.96, 14.719], [-4.232, -5.107, 14.724], [-4.234, -2.79, 14.746], [-8.238, -1.665, 14.774], [-8.239, -6.241, 14.779], [-6.085, -6.234, 15.028], [-6.086, -1.67, 15.03], [-2.057, -2.759, 15.07], [-2.052, -0.534, 15.06], [-10.08, -7.371, 15.068], [-10.088, -5.151, 15.062], [-6.06, -3.952, 15.086], [-7.337, -2.803, 16.442], [-3.312, -1.644, 16.456], [-7.332, -0.52, 16.439], [-7.331, -5.107, 16.451], [-3.32, -3.954, 16.414], [-7.334, -7.384, 16.442], [-3.313, -6.252, 16.452], [-5.152, -2.795, 16.76], [-1.145, -1.666, 16.761], [-5.151, -0.514, 16.75], [-5.156, -5.113, 16.744], [-9.155, -3.955, 16.778], [-5.149, -7.394, 16.752], [-9.175, -6.241, 16.765], [-6.417, -3.96, 18.133], [-2.401, -2.8, 18.152], [-6.402, -1.654, 18.168], [-6.404, -6.243, 18.175], [-10.418, -5.102, 18.16], [-2.393, -0.513, 18.164], [-10.429, -7.395, 18.146], [-4.233, -3.96, 18.462], [-8.251, -2.807, 18.467], [-4.237, -1.663, 18.458], [-4.238, -6.252, 18.457], [-8.255, -5.106, 18.463], [-8.248, -0.511, 18.468], [-8.247, -7.4, 18.477], [-5.48, -5.109, 19.876], [-9.506, -3.962, 19.851], [-5.491, -2.808, 19.853], [-5.489, -7.393, 19.875], [-9.49, -6.243, 19.879], [-1.467, -1.655, 19.885], [-5.482, -0.526, 19.87], [-3.321, -5.107, 20.163], [-7.331, -3.961, 20.181], [-3.318, -2.817, 20.176], [-11.343, -7.404, 20.187], [-7.33, -6.257, 20.194], [-7.333, -1.664, 20.17], [-3.317, -0.508, 20.192], [-4.572, -6.237, 21.578], [-8.573, -5.115, 21.572], [-4.578, -3.968, 21.56], [-0.557, -0.534, 21.581], [-8.594, -7.399, 21.584], [-8.591, -2.803, 21.562], [-4.558, -1.659, 21.573], [-10.417, -6.254, 21.887], [-6.407, -5.108, 21.904], [-2.403, -3.976, 21.871], [-6.407, -0.519, 21.883], [-6.417, -7.404, 21.968], [-6.417, -2.803, 21.869], [-2.389, -1.667, 21.912]]}}, {"contact_face": "(0001)", "contact_strains_percent": [0.3, -3.5], "area_angstrom2": 64.4, "formula": "Al32As28Be135", "electron_barrier_eV": 0.76, "hole_barrier_eV": 1.23, "interface_energy_J_per_m2": 1.58, "k_mesh": [4, 4, 1], "largest_force_eV_per_angstrom": 0.021, "relaxation_settled": true, "thickest_mixed_layer_angstrom": 0.0, "contact_atoms": 135, "contact_atoms_over_3.6_angstrom_from_the_semiconductors": 105, "structure_from_the_learned_potential": {"lattice_angstrom": [[8.028, 0.0, 0.0], [0.0, 8.028, 0.0], [-0.491, 1.99, 38.451]], "species": ["Be", "Be", "Be", "Be", "Be", "Be", "Be", "Be", "Be", "Be", "Be", "Be", "Be", "Be", "Be", "Be", "Be", "Be", "Be", "Be", "Be", "Be", "Be", "Be", "Be", "Be", "Be", "Be", "Be", "Be", "Al", "Al", "Al", "Al", "As", "As", "As", "As", "Al", "Al", "Al", "Al", "As", "As", "As", "As", "Al", "Al", "Al", "Al", "As", "As", "As", "As", "Al", "Al", "Al", "Al", "As", "As", "As", "As", "Al", "Al", "Al", "Al", "As", "As", "As", "As", "Al", "Al", "Al", "Al", "As", "As", "As", "As", "Al", "Al", "Al", "Al", "As", "As", "As", "As", "Al", "Al", "Al", "Al", "Be", "Be", "Be", "Be", "Be", "Be", "Be", "Be", "Be", "Be", "Be", "Be", "Be", "Be", "Be", "Be", "Be", "Be", "Be", "Be", "Be", "Be", "Be", "Be", "Be", "Be", "Be", "Be", "Be", "Be", "Be", "Be", "Be", "Be", "Be", "Be", "Be", "Be", "Be", "Be", "Be", "Be", "Be", "Be", "Be", "Be", "Be", "Be", "Be", "Be", "Be", "Be", "Be", "Be", "Be", "Be", "Be", "Be", "Be", "Be", "Be", "Be", "Be", "Be", "Be", "Be", "Be", "Be", "Be", "Be", "Be", "Be", "Be", "Be", "Be", "Be", "Be", "Be", "Be", "Be", "Be", "Be", "Be", "Be", "Be", "Be", "Be", "Be", "Be", "Be", "Be", "Be", "Be", "Be", "Be", "Be", "Be", "Be", "Be", "Be", "Be", "Be", "Be", "Be", "Be"], "cartesian_positions_angstrom": [[5.739, 3.674, -13.876], [0.909, 0.443, -13.876], [6.281, 5.801, -13.874], [1.992, 4.725, -13.87], [1.465, 2.588, -13.872], [4.137, 5.253, -13.867], [2.53, 6.87, -13.862], [5.2, 1.513, -13.862], [7.361, 2.046, -13.855], [4.665, 7.404, -13.863], [3.071, 0.976, -13.855], [6.801, 7.946, -13.845], [7.884, 4.187, -13.849], [0.391, 6.321, -13.844], [3.609, 3.114, -13.833], [6.126, 2.453, -12.165], [1.813, 1.343, -12.143], [2.91, 5.63, -12.104], [5.035, 6.174, -12.098], [1.295, 7.248, -12.082], [2.367, 3.503, -12.066], [7.191, 6.72, -12.036], [6.65, 4.579, -12.062], [5.567, 0.281, -12.033], [3.437, 7.765, -12.002], [4.522, 4.038, -12.002], [0.765, 5.102, -12.008], [7.703, 0.834, -11.978], [0.235, 2.952, -11.966], [3.968, 1.892, -11.882], [1.997, 6.131, -9.994], [5.897, 1.89, -9.988], [2.114, 2.107, -9.988], [6.038, 5.902, -9.98], [2.018, 4.103, -8.542], [2.002, 0.086, -8.536], [6.008, 7.929, -8.533], [6.021, 3.912, -8.53], [0.008, 4.006, -7.102], [8.02, 0.004, -7.1], [4.004, 8.019, -7.09], [4.017, 4.022, -7.09], [4.013, 6.02, -5.682], [4.013, 2.006, -5.694], [8.027, 6.018, -5.7], [8.028, 2.006, -5.691], [6.021, 2.007, -4.257], [6.021, 6.021, -4.257], [2.007, 2.007, -4.257], [2.007, 6.021, -4.257], [6.021, 4.014, -2.838], [6.021, 0.0, -2.838], [2.007, 4.014, -2.838], [2.007, 0.0, -2.838], [0.0, 0.0, -1.419], [0.0, 4.014, -1.419], [4.014, 0.0, -1.419], [4.014, 4.014, -1.419], [0.0, 2.007, 0.0], [0.0, 6.021, 0.0], [4.014, 2.007, 0.0], [4.014, 6.021, 0.0], [2.007, 6.021, 1.419], [2.007, 2.007, 1.419], [6.021, 6.021, 1.419], [6.021, 2.007, 1.419], [2.007, 0.0, 2.838], [2.007, 4.014, 2.838], [6.021, 0.0, 2.838], [6.021, 4.014, 2.838], [4.014, 4.014, 4.257], [4.014, 0.0, 4.257], [8.028, 4.014, 4.257], [8.028, 0.0, 4.257], [4.014, 6.02, 5.696], [4.014, 2.007, 5.694], [8.028, 6.02, 5.652], [8.03, 2.006, 5.714], [1.977, 6.017, 7.069], [6.051, 6.026, 7.07], [6.007, 2.024, 7.118], [2.023, 1.997, 7.12], [5.951, 8.015, 8.52], [2.081, 4.031, 8.526], [1.937, 7.996, 8.536], [6.094, 4.048, 8.54], [3.944, 7.532, 9.924], [4.088, 4.498, 9.932], [7.936, 0.007, 9.966], [0.096, 4.024, 9.971], [4.028, 6.021, 11.856], [2.963, 1.725, 11.974], [5.089, 2.295, 11.983], [6.174, 6.575, 11.998], [1.875, 5.492, 12.006], [7.237, 2.815, 12.018], [0.821, 1.217, 12.023], [2.413, 7.632, 12.036], [5.634, 4.411, 12.041], [1.355, 3.349, 12.054], [6.704, 0.677, 12.057], [0.283, 7.092, 12.098], [7.767, 4.964, 12.096], [4.574, 0.166, 12.115], [3.496, 3.851, 12.122], [5.249, 5.656, 13.832], [0.431, 2.445, 13.842], [2.051, 0.829, 13.845], [4.18, 1.382, 13.849], [6.321, 1.91, 13.853], [3.113, 5.12, 13.852], [0.979, 4.583, 13.857], [5.796, 7.791, 13.861], [1.514, 6.718, 13.862], [7.384, 6.19, 13.86], [3.647, 7.258, 13.862], [6.858, 4.045, 13.867], [2.58, 2.966, 13.868], [4.722, 3.519, 13.876], [7.932, 0.307, 13.874], [6.17, 6.567, 15.656], [4.031, 6.031, 15.629], [1.891, 5.495, 15.657], [7.777, 4.961, 15.661], [6.707, 0.678, 15.657], [4.565, 0.148, 15.664], [2.425, 7.637, 15.658], [0.285, 7.101, 15.659], [7.242, 2.819, 15.652], [5.099, 2.288, 15.653], [2.963, 1.745, 15.652], [0.822, 1.217, 15.652], [5.637, 4.429, 15.659], [3.494, 3.889, 15.666], [1.355, 3.357, 15.654], [7.392, 6.183, 17.442], [5.25, 5.649, 17.434], [3.112, 5.113, 17.438], [0.971, 4.578, 17.442], [7.928, 0.296, 17.443], [5.787, 7.79, 17.443], [3.647, 7.253, 17.439], [1.505, 6.719, 17.443], [0.435, 2.437, 17.439], [6.322, 1.902, 17.44], [4.181, 1.367, 17.442], [2.041, 0.831, 17.439], [6.857, 4.042, 17.442], [4.716, 3.508, 17.446], [2.576, 2.972, 17.444], [6.17, 6.564, 19.224], [4.029, 6.029, 19.222], [1.889, 5.493, 19.225], [7.776, 4.958, 19.227], [6.705, 0.677, 19.226], [4.564, 0.142, 19.226], [2.424, 7.634, 19.225], [0.283, 7.099, 19.226], [7.24, 2.818, 19.225], [5.1, 2.283, 19.225], [2.959, 1.748, 19.226], [0.818, 1.212, 19.224], [5.635, 4.424, 19.224], [3.494, 3.888, 19.23], [1.353, 3.353, 19.224], [7.391, 6.181, 21.012], [5.251, 5.646, 21.004], [3.111, 5.109, 21.013], [0.969, 4.575, 21.007], [7.926, 0.293, 21.012], [5.785, 7.787, 21.007], [3.644, 7.251, 21.008], [1.503, 6.716, 21.008], [0.433, 2.435, 21.006], [6.32, 1.9, 21.011], [4.18, 1.364, 21.008], [2.039, 0.829, 21.007], [6.856, 4.04, 21.01], [4.714, 3.506, 21.011], [2.574, 2.97, 21.013], [6.169, 6.565, 22.791], [4.028, 6.026, 22.791], [1.892, 5.491, 22.791], [7.778, 4.956, 22.801], [6.706, 0.678, 22.798], [4.563, 0.14, 22.792], [2.421, 7.632, 22.789], [0.281, 7.098, 22.799], [7.234, 2.818, 22.796], [5.097, 2.281, 22.793], [2.956, 1.745, 22.794], [0.818, 1.209, 22.79], [5.636, 4.422, 22.786], [3.492, 3.886, 22.814], [1.35, 3.35, 22.787]]}, "structure_relaxed_in_r2scan": {"lattice_angstrom": [[8.028, 0.0, 0.0], [0.0, 8.028, 0.0], [-0.495, 1.988, 38.429]], "species": ["Be", "Be", "Be", "Be", "Be", "Be", "Be", "Be", "Be", "Be", "Be", "Be", "Be", "Be", "Be", "Be", "Be", "Be", "Be", "Be", "Be", "Be", "Be", "Be", "Be", "Be", "Be", "Be", "Be", "Be", "Al", "Al", "Al", "Al", "As", "As", "As", "As", "Al", "Al", "Al", "Al", "As", "As", "As", "As", "Al", "Al", "Al", "Al", "As", "As", "As", "As", "Al", "Al", "Al", "Al", "As", "As", "As", "As", "Al", "Al", "Al", "Al", "As", "As", "As", "As", "Al", "Al", "Al", "Al", "As", "As", "As", "As", "Al", "Al", "Al", "Al", "As", "As", "As", "As", "Al", "Al", "Al", "Al", "Be", "Be", "Be", "Be", "Be", "Be", "Be", "Be", "Be", "Be", "Be", "Be", "Be", "Be", "Be", "Be", "Be", "Be", "Be", "Be", "Be", "Be", "Be", "Be", "Be", "Be", "Be", "Be", "Be", "Be", "Be", "Be", "Be", "Be", "Be", "Be", "Be", "Be", "Be", "Be", "Be", "Be", "Be", "Be", "Be", "Be", "Be", "Be", "Be", "Be", "Be", "Be", "Be", "Be", "Be", "Be", "Be", "Be", "Be", "Be", "Be", "Be", "Be", "Be", "Be", "Be", "Be", "Be", "Be", "Be", "Be", "Be", "Be", "Be", "Be", "Be", "Be", "Be", "Be", "Be", "Be", "Be", "Be", "Be", "Be", "Be", "Be", "Be", "Be", "Be", "Be", "Be", "Be", "Be", "Be", "Be", "Be", "Be", "Be", "Be", "Be", "Be", "Be", "Be", "Be"], "cartesian_positions_angstrom": [[5.738, 3.677, -13.892], [0.917, 0.443, -13.886], [6.291, 5.801, -13.882], [1.994, 4.732, -13.88], [1.468, 2.598, -13.884], [4.145, 5.251, -13.872], [2.533, 6.877, -13.878], [5.211, 1.51, -13.875], [7.373, 2.042, -13.868], [4.671, 7.41, -13.866], [3.08, 0.982, -13.862], [6.804, 7.949, -13.856], [7.888, 4.188, -13.85], [0.399, 6.322, -13.856], [3.611, 3.116, -13.837], [6.133, 2.456, -12.193], [1.824, 1.356, -12.17], [2.916, 5.645, -12.113], [5.043, 6.181, -12.106], [1.303, 7.253, -12.085], [2.368, 3.516, -12.073], [7.202, 6.722, -12.042], [6.651, 4.575, -12.061], [5.58, 0.282, -12.044], [3.435, 7.777, -12.011], [4.53, 4.04, -12.012], [0.767, 5.106, -12.022], [7.714, 0.836, -11.981], [0.239, 2.956, -11.962], [3.978, 1.902, -11.895], [1.982, 6.074, -10.014], [5.928, 1.942, -10.025], [2.096, 2.063, -10.019], [6.022, 5.957, -10.005], [2.009, 4.061, -8.542], [2.004, 0.048, -8.546], [6.013, 7.976, -8.542], [6.014, 3.954, -8.544], [-0.003, 4.006, -7.106], [8.024, 0.003, -7.104], [4.008, 8.021, -7.098], [4.012, 4.018, -7.096], [4.013, 6.02, -5.675], [4.013, 2.006, -5.682], [8.027, 6.018, -5.686], [8.027, 2.006, -5.68], [6.021, 2.007, -4.257], [6.021, 6.021, -4.257], [2.007, 2.007, -4.257], [2.007, 6.021, -4.257], [6.021, 4.014, -2.838], [6.021, 0.0, -2.838], [2.007, 4.014, -2.838], [2.007, 0.0, -2.838], [0.0, 0.0, -1.419], [0.0, 4.014, -1.419], [4.014, 0.0, -1.419], [4.014, 4.014, -1.419], [0.0, 2.007, 0.0], [0.0, 6.021, 0.0], [4.014, 2.007, 0.0], [4.014, 6.021, 0.0], [2.007, 6.021, 1.419], [2.007, 2.007, 1.419], [6.021, 6.021, 1.419], [6.021, 2.007, 1.419], [2.007, 0.0, 2.838], [2.007, 4.014, 2.838], [6.021, 0.0, 2.838], [6.021, 4.014, 2.838], [4.014, 4.014, 4.257], [4.014, 0.0, 4.257], [8.028, 4.014, 4.257], [8.028, 0.0, 4.257], [4.016, 6.02, 5.681], [4.017, 2.007, 5.68], [8.031, 6.021, 5.669], [8.031, 2.007, 5.689], [2.001, 6.016, 7.095], [6.033, 6.022, 7.095], [6.017, 2.01, 7.109], [2.018, 2.004, 7.11], [5.974, 8.023, 8.544], [2.065, 4.016, 8.546], [1.967, 8.015, 8.544], [6.076, 4.023, 8.543], [3.966, 7.873, 10.021], [4.078, 4.176, 10.019], [7.975, 0.004, 10.008], [0.065, 3.997, 10.013], [4.029, 6.02, 11.892], [2.968, 1.728, 11.978], [5.082, 2.286, 11.981], [6.171, 6.579, 12.011], [1.879, 5.476, 12.017], [7.236, 2.812, 12.037], [0.821, 1.216, 12.037], [2.41, 7.629, 12.063], [5.646, 4.411, 12.066], [1.355, 3.351, 12.083], [6.702, 0.667, 12.08], [0.284, 7.091, 12.116], [7.775, 4.963, 12.116], [4.586, 0.156, 12.182], [3.488, 3.864, 12.183], [5.245, 5.651, 13.837], [0.426, 2.442, 13.86], [2.047, 0.821, 13.864], [4.171, 1.385, 13.871], [6.317, 1.905, 13.858], [3.109, 5.123, 13.87], [0.978, 4.575, 13.884], [5.804, 7.783, 13.897], [1.512, 6.714, 13.873], [7.381, 6.192, 13.876], [3.641, 7.256, 13.878], [6.86, 4.04, 13.887], [2.572, 2.962, 13.89], [4.729, 3.512, 13.892], [7.93, 0.307, 13.89], [6.166, 6.565, 15.656], [4.029, 6.026, 15.641], [1.886, 5.491, 15.655], [7.775, 4.957, 15.663], [6.701, 0.676, 15.662], [4.564, 0.144, 15.67], [2.42, 7.633, 15.662], [0.284, 7.098, 15.662], [7.237, 2.817, 15.655], [5.097, 2.282, 15.652], [2.957, 1.742, 15.655], [0.819, 1.212, 15.654], [5.633, 4.426, 15.66], [3.49, 3.886, 15.669], [1.352, 3.354, 15.664], [7.392, 6.182, 17.437], [5.251, 5.648, 17.43], [3.11, 5.112, 17.436], [0.97, 4.578, 17.44], [7.926, 0.296, 17.442], [5.788, 7.789, 17.44], [3.646, 7.252, 17.436], [1.507, 6.717, 17.436], [0.435, 2.436, 17.435], [6.321, 1.902, 17.434], [4.181, 1.367, 17.438], [2.039, 0.83, 17.436], [6.857, 4.042, 17.439], [4.717, 3.507, 17.441], [2.577, 2.971, 17.439], [6.17, 6.565, 19.215], [4.029, 6.03, 19.215], [1.887, 5.495, 19.216], [7.775, 4.96, 19.22], [6.703, 0.678, 19.219], [4.564, 0.144, 19.219], [2.424, 7.634, 19.216], [0.284, 7.1, 19.22], [7.24, 2.819, 19.218], [5.098, 2.283, 19.216], [2.958, 1.749, 19.217], [0.817, 1.214, 19.216], [5.634, 4.425, 19.214], [3.493, 3.889, 19.223], [1.355, 3.353, 19.215], [7.392, 6.182, 21.0], [5.252, 5.646, 20.993], [3.11, 5.112, 21.001], [0.97, 4.577, 20.994], [7.927, 0.294, 21.0], [5.787, 7.786, 20.994], [3.644, 7.251, 20.998], [1.505, 6.716, 20.996], [0.434, 2.435, 20.995], [6.32, 1.901, 20.998], [4.18, 1.366, 20.997], [2.039, 0.83, 20.993], [6.856, 4.041, 20.997], [4.717, 3.505, 20.998], [2.575, 2.971, 20.999], [6.167, 6.562, 22.774], [4.026, 6.025, 22.774], [1.888, 5.492, 22.774], [7.773, 4.959, 22.783], [6.701, 0.679, 22.78], [4.559, 0.143, 22.774], [2.418, 7.633, 22.771], [0.276, 7.096, 22.78], [7.231, 2.816, 22.777], [5.094, 2.277, 22.773], [2.955, 1.746, 22.778], [0.815, 1.209, 22.77], [5.632, 4.422, 22.765], [3.487, 3.888, 22.791], [1.349, 3.35, 22.767]]}}, {"contact_face": "(0001)", "contact_strains_percent": [2.4, -3.3], "area_angstrom2": 96.7, "formula": "Al48As42Be176", "electron_barrier_eV": 0.76, "hole_barrier_eV": 1.23, "interface_energy_J_per_m2": 1.64, "k_mesh": [4, 2, 1], "largest_force_eV_per_angstrom": 0.022, "relaxation_settled": true, "thickest_mixed_layer_angstrom": 0.0, "contact_atoms": 176, "contact_atoms_over_3.6_angstrom_from_the_semiconductors": 132, "structure_from_the_learned_potential": {"lattice_angstrom": [[8.028, 0.0, 0.0], [0.0, 12.041, 0.0], [-2.708, -0.738, 36.668]], "species": ["Be", "Be", "Be", "Be", "Be", "Be", "Be", "Be", "Be", "Be", "Be", "Be", "Be", "Be", "Be", "Be", "Be", "Be", "Be", "Be", "Be", "Be", "Be", "Be", "Be", "Be", "Be", "Be", "Be", "Be", "Be", "Be", "Be", "Be", "Be", "Be", "Be", "Be", "Be", "Be", "Be", "Be", "Be", "Be", "Al", "Al", "Al", "Al", "Al", "Al", "As", "As", "As", "As", "As", "As", "Al", "Al", "Al", "Al", "Al", "Al", "As", "As", "As", "As", "As", "As", "Al", "Al", "Al", "Al", "Al", "Al", "As", "As", "As", "As", "As", "As", "Al", "Al", "Al", "Al", "Al", "Al", "As", "As", "As", "As", "As", "As", "Al", "Al", "Al", "Al", "Al", "Al", "As", "As", "As", "As", "As", "As", "Al", "Al", "Al", "Al", "Al", "Al", "As", "As", "As", "As", "As", "As", "Al", "Al", "Al", "Al", "Al", "Al", "As", "As", "As", "As", "As", "As", "Al", "Al", "Al", "Al", "Al", "Al", "Be", "Be", "Be", "Be", "Be", "Be", "Be", "Be", "Be", "Be", "Be", "Be", "Be", "Be", "Be", "Be", "Be", "Be", "Be", "Be", "Be", "Be", "Be", "Be", "Be", "Be", "Be", "Be", "Be", "Be", "Be", "Be", "Be", "Be", "Be", "Be", "Be", "Be", "Be", "Be", "Be", "Be", "Be", "Be", "Be", "Be", "Be", "Be", "Be", "Be", "Be", "Be", "Be", "Be", "Be", "Be", "Be", "Be", "Be", "Be", "Be", "Be", "Be", "Be", "Be", "Be", "Be", "Be", "Be", "Be", "Be", "Be", "Be", "Be", "Be", "Be", "Be", "Be", "Be", "Be", "Be", "Be", "Be", "Be", "Be", "Be", "Be", "Be", "Be", "Be", "Be", "Be", "Be", "Be", "Be", "Be", "Be", "Be", "Be", "Be", "Be", "Be", "Be", "Be", "Be", "Be", "Be", "Be", "Be", "Be", "Be", "Be", "Be", "Be", "Be", "Be", "Be", "Be", "Be", "Be", "Be", "Be", "Be", "Be", "Be", "Be", "Be", "Be", "Be", "Be", "Be", "Be"], "cartesian_positions_angstrom": [[1.613, 8.616, -13.876], [0.877, 0.405, -13.873], [5.999, 3.711, -13.871], [2.352, 10.818, -13.872], [5.998, 9.709, -13.867], [1.629, 2.6, -13.871], [2.359, 4.786, -13.866], [5.274, 7.537, -13.867], [6.742, 5.883, -13.864], [5.264, 1.495, -13.862], [3.814, 9.163, -13.864], [4.534, 5.329, -13.862], [0.163, 4.231, -13.858], [7.472, 2.049, -13.858], [6.723, 11.914, -13.85], [3.086, 6.976, -13.852], [3.09, 0.954, -13.849], [0.892, 6.418, -13.848], [4.539, 11.35, -13.846], [0.164, 10.247, -13.844], [3.823, 3.138, -13.835], [7.466, 8.073, -13.829], [6.234, 2.443, -12.16], [2.555, 9.521, -12.148], [5.483, 6.251, -12.155], [1.806, 1.294, -12.139], [1.84, 7.347, -12.098], [6.952, 10.64, -12.088], [1.104, 5.12, -12.08], [1.101, 11.172, -12.075], [2.574, 3.516, -12.069], [6.946, 4.604, -12.056], [6.208, 8.435, -12.042], [5.47, 0.212, -12.026], [4.733, 10.062, -12.03], [3.298, 5.704, -12.014], [3.29, 11.708, -12.013], [4.77, 4.066, -12.006], [4.026, 7.883, -12.004], [0.386, 2.942, -11.99], [7.651, 0.791, -11.987], [0.38, 8.999, -11.95], [7.691, 6.776, -11.936], [4.017, 1.87, -11.881], [2.152, 2.108, -9.998], [2.015, 10.13, -9.994], [1.855, 6.123, -9.993], [5.862, 1.886, -9.986], [6.083, 5.924, -9.987], [6.062, 9.927, -9.974], [2.019, 0.081, -8.544], [2.003, 4.099, -8.546], [6.016, 3.923, -8.54], [1.997, 8.111, -8.538], [6.02, 11.946, -8.526], [6.028, 7.936, -8.52], [4.011, 4.031, -7.098], [0.008, 0.008, -7.104], [4.008, 8.022, -7.101], [8.027, 3.997, -7.103], [4.012, 12.032, -7.085], [8.031, 8.032, -7.079], [4.013, 2.011, -5.699], [4.013, 6.025, -5.688], [4.012, 10.025, -5.69], [8.028, 2.003, -5.69], [8.029, 6.01, -5.696], [8.028, 10.044, -5.691], [6.021, 10.034, -4.257], [6.021, 2.007, -4.257], [6.021, 6.021, -4.257], [2.007, 10.034, -4.257], [2.007, 2.007, -4.257], [2.007, 6.021, -4.257], [6.021, 0.0, -2.838], [6.021, 4.014, -2.838], [6.021, 8.028, -2.838], [2.007, 12.041, -2.838], [2.007, 4.014, -2.838], [2.007, 8.028, -2.838], [0.0, 8.028, -1.419], [0.0, 0.0, -1.419], [0.0, 4.014, -1.419], [4.014, 8.028, -1.419], [4.014, 0.0, -1.419], [4.014, 4.014, -1.419], [0.0, 10.034, 0.0], [0.0, 2.007, 0.0], [0.0, 6.021, 0.0], [4.014, 10.034, 0.0], [4.014, 2.007, 0.0], [4.014, 6.021, 0.0], [2.007, 6.021, 1.419], [2.007, 10.034, 1.419], [2.007, 2.007, 1.419], [6.021, 6.021, 1.419], [6.021, 10.034, 1.419], [6.021, 2.007, 1.419], [2.007, 8.028, 2.838], [2.007, 0.0, 2.838], [2.007, 4.014, 2.838], [6.021, 8.028, 2.838], [6.021, 0.0, 2.838], [6.021, 4.014, 2.838], [4.014, 4.014, 4.257], [4.014, 8.028, 4.257], [4.014, 0.0, 4.257], [8.028, 4.014, 4.257], [8.028, 8.028, 4.257], [8.028, 0.0, 4.257], [4.024, 6.025, 5.704], [3.991, 10.033, 5.658], [4.023, 2.004, 5.706], [8.037, 6.02, 5.698], [8.011, 10.034, 5.695], [8.039, 2.006, 5.69], [5.97, 10.028, 7.067], [2.01, 10.04, 7.078], [6.037, 6.019, 7.108], [6.044, 1.999, 7.102], [2.013, 6.044, 7.11], [2.006, 1.993, 7.107], [5.984, 12.02, 8.514], [5.98, 8.042, 8.526], [2.085, 4.016, 8.533], [6.114, 4.006, 8.545], [1.971, 8.062, 8.548], [1.967, 12.021, 8.542], [7.963, 8.487, 9.945], [7.971, 11.578, 9.936], [3.988, 0.032, 9.971], [3.98, 8.024, 9.981], [4.103, 3.954, 9.985], [0.113, 4.05, 10.002], [7.68, 10.066, 11.867], [0.363, 6.245, 11.938], [6.95, 1.867, 11.983], [5.466, 9.504, 11.987], [1.094, 2.434, 12.007], [6.221, 11.735, 12.006], [6.211, 5.678, 12.019], [2.568, 6.78, 12.022], [1.835, 4.615, 12.026], [1.84, 10.622, 12.027], [4.749, 1.339, 12.005], [2.567, 0.762, 12.041], [3.271, 2.953, 12.072], [6.929, 7.852, 12.089], [5.474, 3.521, 12.073], [1.122, 8.423, 12.099], [4.027, 5.161, 12.072], [4.025, 11.158, 12.114], [4.756, 7.337, 12.12], [3.286, 8.974, 12.094], [0.384, 0.252, 12.127], [7.654, 4.05, 12.19], [6.416, 10.43, 13.829], [7.154, 6.589, 13.851], [1.309, 7.139, 13.853], [3.508, 1.67, 13.847], [0.576, 10.969, 13.848], [2.031, 3.325, 13.856], [4.24, 9.878, 13.858], [2.766, 11.529, 13.859], [5.691, 2.222, 13.851], [5.698, 8.25, 13.868], [2.776, 5.503, 13.863], [1.318, 1.139, 13.866], [4.971, 12.082, 13.863], [4.966, 6.047, 13.87], [7.15, 0.574, 13.866], [7.882, 8.785, 13.864], [2.038, 9.34, 13.871], [3.496, 7.686, 13.879], [7.88, 2.754, 13.876], [0.591, 4.97, 13.88], [4.228, 3.861, 13.884], [6.408, 4.41, 13.887], [1.844, 10.625, 15.659], [7.68, 10.072, 15.63], [5.492, 9.527, 15.654], [3.301, 8.98, 15.661], [2.573, 0.769, 15.656], [0.385, 0.222, 15.666], [6.222, 11.714, 15.656], [4.035, 11.17, 15.66], [1.112, 2.413, 15.662], [6.951, 1.859, 15.655], [4.76, 1.316, 15.652], [1.844, 4.601, 15.662], [7.682, 4.052, 15.673], [5.49, 3.504, 15.668], [3.3, 2.956, 15.661], [2.573, 6.788, 15.661], [0.383, 6.245, 15.652], [6.224, 5.696, 15.665], [4.034, 5.148, 15.664], [1.114, 8.432, 15.665], [6.953, 7.882, 15.666], [4.764, 7.34, 15.667], [0.575, 10.973, 17.438], [6.415, 10.426, 17.435], [4.225, 9.881, 17.442], [2.037, 9.332, 17.446], [1.305, 1.121, 17.448], [7.145, 0.574, 17.444], [4.955, 12.069, 17.444], [2.766, 11.522, 17.445], [7.873, 2.763, 17.446], [5.684, 2.215, 17.443], [3.495, 1.669, 17.44], [0.576, 4.954, 17.448], [6.414, 4.406, 17.45], [4.224, 3.859, 17.448], [2.035, 3.312, 17.446], [1.306, 7.144, 17.444], [7.145, 6.596, 17.444], [4.955, 6.049, 17.449], [2.766, 5.501, 17.445], [7.874, 8.786, 17.441], [5.685, 8.238, 17.449], [3.496, 7.691, 17.447], [1.84, 10.619, 19.229], [7.678, 10.072, 19.221], [5.489, 9.524, 19.229], [3.299, 8.978, 19.227], [2.57, 0.767, 19.228], [0.381, 0.22, 19.233], [6.218, 11.714, 19.225], [4.029, 11.166, 19.229], [1.111, 2.407, 19.233], [6.948, 1.86, 19.225], [4.759, 1.314, 19.226], [1.841, 4.599, 19.229], [7.679, 4.051, 19.231], [5.49, 3.503, 19.232], [3.3, 2.956, 19.227], [2.571, 6.788, 19.227], [0.382, 6.241, 19.228], [6.219, 5.692, 19.232], [4.03, 5.146, 19.23], [1.11, 8.431, 19.229], [6.95, 7.883, 19.227], [4.76, 7.336, 19.236], [0.572, 10.971, 21.012], [6.411, 10.423, 21.009], [4.222, 9.879, 21.012], [2.034, 9.331, 21.016], [1.303, 1.12, 21.032], [7.14, 0.571, 21.006], [4.946, 12.067, 21.015], [2.76, 11.519, 21.014], [7.873, 2.761, 21.009], [5.684, 2.213, 21.015], [3.492, 1.667, 21.004], [0.573, 4.953, 21.014], [6.412, 4.404, 21.015], [4.221, 3.858, 21.011], [2.032, 3.31, 21.014], [1.303, 7.14, 21.014], [7.143, 6.592, 21.009], [4.955, 6.048, 21.027], [2.764, 5.499, 21.006], [7.87, 8.783, 21.004], [5.68, 8.236, 21.022], [3.494, 7.69, 21.013]]}, "structure_relaxed_in_r2scan": {"lattice_angstrom": [[8.028, 0.0, 0.0], [0.0, 12.041, 0.0], [-2.709, -0.751, 36.674]], "species": ["Be", "Be", "Be", "Be", "Be", "Be", "Be", "Be", "Be", "Be", "Be", "Be", "Be", "Be", "Be", "Be", "Be", "Be", "Be", "Be", "Be", "Be", "Be", "Be", "Be", "Be", "Be", "Be", "Be", "Be", "Be", "Be", "Be", "Be", "Be", "Be", "Be", "Be", "Be", "Be", "Be", "Be", "Be", "Be", "Al", "Al", "Al", "Al", "Al", "Al", "As", "As", "As", "As", "As", "As", "Al", "Al", "Al", "Al", "Al", "Al", "As", "As", "As", "As", "As", "As", "Al", "Al", "Al", "Al", "Al", "Al", "As", "As", "As", "As", "As", "As", "Al", "Al", "Al", "Al", "Al", "Al", "As", "As", "As", "As", "As", "As", "Al", "Al", "Al", "Al", "Al", "Al", "As", "As", "As", "As", "As", "As", "Al", "Al", "Al", "Al", "Al", "Al", "As", "As", "As", "As", "As", "As", "Al", "Al", "Al", "Al", "Al", "Al", "As", "As", "As", "As", "As", "As", "Al", "Al", "Al", "Al", "Al", "Al", "Be", "Be", "Be", "Be", "Be", "Be", "Be", "Be", "Be", "Be", "Be", "Be", "Be", "Be", "Be", "Be", "Be", "Be", "Be", "Be", "Be", "Be", "Be", "Be", "Be", "Be", "Be", "Be", "Be", "Be", "Be", "Be", "Be", "Be", "Be", "Be", "Be", "Be", "Be", "Be", "Be", "Be", "Be", "Be", "Be", "Be", "Be", "Be", "Be", "Be", "Be", "Be", "Be", "Be", "Be", "Be", "Be", "Be", "Be", "Be", "Be", "Be", "Be", "Be", "Be", "Be", "Be", "Be", "Be", "Be", "Be", "Be", "Be", "Be", "Be", "Be", "Be", "Be", "Be", "Be", "Be", "Be", "Be", "Be", "Be", "Be", "Be", "Be", "Be", "Be", "Be", "Be", "Be", "Be", "Be", "Be", "Be", "Be", "Be", "Be", "Be", "Be", "Be", "Be", "Be", "Be", "Be", "Be", "Be", "Be", "Be", "Be", "Be", "Be", "Be", "Be", "Be", "Be", "Be", "Be", "Be", "Be", "Be", "Be", "Be", "Be", "Be", "Be", "Be", "Be", "Be", "Be"], "cartesian_positions_angstrom": [[1.617, 8.626, -13.878], [0.888, 0.413, -13.875], [6.008, 3.728, -13.875], [2.36, 10.836, -13.874], [6.009, 9.718, -13.867], [1.636, 2.619, -13.876], [2.36, 4.8, -13.863], [5.283, 7.554, -13.87], [6.756, 5.893, -13.862], [5.278, 1.499, -13.863], [3.827, 9.173, -13.854], [4.544, 5.333, -13.861], [0.171, 4.242, -13.849], [7.491, 2.057, -13.854], [6.731, 11.928, -13.851], [3.095, 6.992, -13.851], [3.1, 0.97, -13.839], [0.901, 6.433, -13.853], [4.55, 11.366, -13.837], [0.176, 10.26, -13.841], [3.832, 3.152, -13.82], [7.472, 8.085, -13.822], [6.228, 2.449, -12.176], [2.548, 9.529, -12.154], [5.466, 6.257, -12.16], [1.793, 1.307, -12.153], [1.826, 7.36, -12.092], [6.944, 10.647, -12.093], [1.093, 5.137, -12.082], [1.084, 11.18, -12.06], [2.555, 3.528, -12.062], [6.934, 4.605, -12.039], [6.195, 8.428, -12.041], [5.471, 0.216, -12.029], [4.72, 10.071, -12.016], [3.293, 5.714, -12.022], [3.266, 11.718, -12.002], [4.769, 4.069, -12.004], [4.013, 7.888, -12.0], [0.374, 2.952, -11.969], [7.646, 0.791, -11.979], [0.37, 9.007, -11.952], [7.677, 6.788, -11.942], [4.014, 1.883, -11.881], [2.187, 2.051, -10.016], [2.01, 10.07, -10.003], [1.914, 6.057, -10.009], [5.833, 1.936, -10.013], [6.031, 5.971, -10.001], [6.037, 9.978, -9.993], [2.023, 0.039, -8.543], [2.004, 4.047, -8.538], [6.005, 3.958, -8.544], [2.0, 8.058, -8.534], [6.019, 11.99, -8.529], [6.023, 7.978, -8.524], [4.008, 4.024, -7.094], [0.009, 0.006, -7.107], [4.009, 8.019, -7.095], [8.019, 3.995, -7.108], [4.016, 12.026, -7.086], [8.028, 8.025, -7.085], [4.013, 2.007, -5.681], [4.013, 6.021, -5.671], [4.012, 10.023, -5.673], [8.028, 2.002, -5.677], [8.028, 6.008, -5.683], [8.028, 10.04, -5.681], [6.021, 10.034, -4.257], [6.021, 2.007, -4.257], [6.021, 6.021, -4.257], [2.007, 10.034, -4.257], [2.007, 2.007, -4.257], [2.007, 6.021, -4.257], [6.021, 0.0, -2.838], [6.021, 4.014, -2.838], [6.021, 8.028, -2.838], [2.007, 12.041, -2.838], [2.007, 4.014, -2.838], [2.007, 8.028, -2.838], [0.0, 8.028, -1.419], [0.0, 0.0, -1.419], [0.0, 4.014, -1.419], [4.014, 8.028, -1.419], [4.014, 0.0, -1.419], [4.014, 4.014, -1.419], [0.0, 10.034, 0.0], [0.0, 2.007, 0.0], [0.0, 6.021, 0.0], [4.014, 10.034, 0.0], [4.014, 2.007, 0.0], [4.014, 6.021, 0.0], [2.007, 6.021, 1.419], [2.007, 10.034, 1.419], [2.007, 2.007, 1.419], [6.021, 6.021, 1.419], [6.021, 10.034, 1.419], [6.021, 2.007, 1.419], [2.007, 8.028, 2.838], [2.007, 0.0, 2.838], [2.007, 4.014, 2.838], [6.021, 8.028, 2.838], [6.021, 0.0, 2.838], [6.021, 4.014, 2.838], [4.014, 4.014, 4.257], [4.014, 8.028, 4.257], [4.014, 0.0, 4.257], [8.028, 4.014, 4.257], [8.028, 8.028, 4.257], [8.028, 0.0, 4.257], [4.023, 6.022, 5.678], [4.0, 10.034, 5.671], [4.014, 2.008, 5.683], [8.035, 6.022, 5.679], [8.018, 10.035, 5.68], [8.03, 2.008, 5.674], [6.001, 10.036, 7.09], [2.0, 10.044, 7.096], [6.03, 6.023, 7.1], [6.029, 2.018, 7.096], [2.018, 6.028, 7.095], [2.0, 2.004, 7.098], [5.982, 12.046, 8.522], [6.016, 8.034, 8.536], [2.047, 4.018, 8.528], [6.074, 4.019, 8.544], [2.002, 8.038, 8.535], [1.962, 12.045, 8.544], [8.025, 8.072, 10.012], [7.967, 11.949, 10.013], [3.981, 0.04, 9.998], [4.008, 8.029, 10.0], [4.055, 3.988, 9.996], [0.063, 4.077, 10.02], [7.68, 10.071, 11.902], [0.364, 6.243, 11.919], [6.959, 1.859, 11.97], [5.473, 9.508, 11.996], [1.1, 2.424, 11.991], [6.215, 11.724, 12.031], [6.217, 5.676, 12.011], [2.571, 6.796, 12.018], [1.846, 4.6, 12.026], [1.841, 10.635, 12.014], [4.758, 1.333, 12.014], [2.57, 0.762, 12.052], [3.282, 2.947, 12.065], [6.929, 7.873, 12.122], [5.492, 3.519, 12.063], [1.127, 8.448, 12.108], [4.032, 5.166, 12.062], [4.022, 11.154, 12.116], [4.764, 7.337, 12.123], [3.295, 8.981, 12.088], [0.393, 0.244, 12.183], [7.659, 4.043, 12.197], [6.416, 10.426, 13.828], [7.15, 6.581, 13.845], [1.297, 7.137, 13.844], [3.506, 1.663, 13.849], [0.572, 10.953, 13.855], [2.027, 3.32, 13.855], [4.236, 9.869, 13.862], [2.759, 11.525, 13.867], [5.688, 2.216, 13.844], [5.685, 8.245, 13.879], [2.766, 5.495, 13.85], [1.322, 1.138, 13.882], [4.962, 12.074, 13.867], [4.96, 6.04, 13.864], [7.137, 0.568, 13.872], [7.879, 8.782, 13.866], [2.039, 9.336, 13.873], [3.489, 7.679, 13.875], [7.879, 2.738, 13.866], [0.592, 4.961, 13.872], [4.225, 3.85, 13.874], [6.402, 4.403, 13.886], [1.842, 10.616, 15.653], [7.676, 10.068, 15.636], [5.492, 9.524, 15.652], [3.299, 8.971, 15.656], [2.573, 0.763, 15.657], [0.381, 0.217, 15.661], [6.22, 11.706, 15.652], [4.028, 11.164, 15.654], [1.112, 2.41, 15.657], [6.947, 1.856, 15.648], [4.761, 1.314, 15.65], [1.845, 4.595, 15.656], [7.678, 4.044, 15.662], [5.489, 3.497, 15.659], [3.297, 2.951, 15.651], [2.569, 6.781, 15.649], [0.379, 6.242, 15.642], [6.22, 5.69, 15.654], [4.028, 5.142, 15.652], [1.113, 8.427, 15.659], [6.949, 7.875, 15.657], [4.758, 7.334, 15.661], [0.576, 10.974, 17.443], [6.414, 10.427, 17.438], [4.225, 9.88, 17.443], [2.035, 9.332, 17.449], [1.305, 1.123, 17.453], [7.144, 0.572, 17.442], [4.954, 12.068, 17.446], [2.766, 11.52, 17.446], [7.874, 2.764, 17.444], [5.685, 2.217, 17.444], [3.495, 1.669, 17.439], [0.576, 4.952, 17.445], [6.414, 4.405, 17.448], [4.224, 3.856, 17.447], [2.036, 3.312, 17.445], [1.307, 7.144, 17.442], [7.144, 6.596, 17.44], [4.955, 6.049, 17.447], [2.765, 5.501, 17.441], [7.874, 8.782, 17.442], [5.684, 8.238, 17.45], [3.494, 7.688, 17.446], [1.843, 10.616, 19.236], [7.681, 10.071, 19.228], [5.493, 9.522, 19.238], [3.301, 8.971, 19.234], [2.574, 0.761, 19.237], [0.381, 0.214, 19.242], [6.222, 11.71, 19.229], [4.031, 11.165, 19.235], [1.114, 2.408, 19.242], [6.952, 1.859, 19.229], [4.764, 1.312, 19.236], [1.844, 4.594, 19.236], [7.678, 4.045, 19.236], [5.493, 3.5, 19.235], [3.303, 2.955, 19.232], [2.573, 6.786, 19.231], [0.384, 6.242, 19.231], [6.223, 5.689, 19.236], [4.032, 5.142, 19.236], [1.113, 8.425, 19.239], [6.949, 7.878, 19.232], [4.761, 7.333, 19.241], [0.58, 10.978, 21.03], [6.416, 10.429, 21.021], [4.226, 9.886, 21.026], [2.035, 9.335, 21.033], [1.306, 1.125, 21.047], [7.143, 0.571, 21.018], [4.95, 12.066, 21.029], [2.767, 11.518, 21.025], [7.88, 2.768, 21.024], [5.689, 2.221, 21.029], [3.498, 1.672, 21.015], [0.575, 4.955, 21.028], [6.414, 4.402, 21.026], [4.227, 3.857, 21.025], [2.039, 3.311, 21.026], [1.309, 7.144, 21.027], [7.149, 6.598, 21.019], [4.958, 6.057, 21.037], [2.767, 5.503, 21.02], [7.872, 8.781, 21.018], [5.682, 8.236, 21.035], [3.498, 7.689, 21.025]]}}], "notes_on_the_results": {"notes": ["in cell 1 the two interfaces together are rich in the semiconductor's anions, as the search could choose among a face's endings and add atoms; a real contact with fewer to draw on could have another barrier", "the search could add or remove atoms at the chemical potentials given, as if from a reservoir, and the interface energy includes what that gained; had the two crystals been their only source, with pure elements left over, the same cells would give 1.98 J/m², or less if those elements reacted in turn"]}, "run_times": ["structure search with the learned potential PET-MAD, 3 runs (177 to 266 atoms): 818 to 1,353 s each on 16 vCPUs (AMD EPYC, Intel Xeon).", "r²SCAN relaxation in our DFT code, 3 runs (177 to 266 atoms): 133 to 232 s each on 16 vCPUs (AMD EPYC, Intel Xeon).", "r²SCAN single point in our DFT code (177 atoms): 1,288 s on 16 vCPUs (AMD EPYC).", "r²SCAN single point in our DFT code, 2 runs (195 to 266 atoms): 165 to 200 s each on 16 vCPUs (AMD EPYC, Intel Xeon)."]}